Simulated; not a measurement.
{"formula": "MnSc2CrO6", "space_group": "P2_1/c", "property": "dielectric response", "method": {"name": "r²SCAN+U (U = 1.7 eV on Mn and 1 eV on Cr) finite displacements for the vibrations and the Born charges, by forces and Berry phases, and HSE06 perturbation theory for the electronic permittivity, at 0 K, in its magnetic order", "program": "dft", "known_error": "In our tests of this method on magnetic insulators in which HSE06 gave a value, most of them with a U, the electronic permittivity was typically 5% from the measured one (12 crystals, whose mean errors reached 10%), and the static one typically 7% (15, many measured at room temperature, whose mean errors reached 21%)."}, "notes": ["Perturbation theory here doesn't take r²SCAN with spin, so the electronic permittivity is HSE06's, on the same structure.", "The indices and the reflectance, at normal incidence, hold well below the gap and above the vibrations, and the polarisability is by Clausius and Mossotti's relation. A single permittivity is a mean over directions, and the single index and the reflectance follow from the mean electronic permittivity. The principal indices are listed lowest first, and the birefringence is their spread.", "Tensors have x along a and y in the plane of a and b, and a Born tensor is that of the atom at its site's listed position, with a row for each direction of the field. An element's sites are numbered in the structure's order.", "The listed frequencies are harmonic, at Γ and transverse, with each degenerate set given once. Stability away from Γ wasn't calculated.", "The remaining notes are on the crystal's structure and ground state.", "In our tests on oxides, the gap in r²SCAN with a U missed measured ones by 0.5 eV on average, and was about as often too wide as too narrow.", "r²SCAN+U can choose the wrong magnetic order, or give one to a crystal that really has none."], "values": {"static_permittivity": 17.2, "electronic_permittivity": 4.89, "ionic_permittivity": 12.3, "refractive_index": 2.21, "principal_refractive_indices": [2.107, 2.252, 2.272], "birefringence": 0.165, "reflectance_below_the_gap": 0.142, "electronic_polarisability_Å3_per_formula_unit": 13.9, "static_permittivity_tensor": [[16.5, 0, 1.4], [0, 16.5, 0], [1.4, 0, 18.6]], "electronic_permittivity_tensor": [[5.0, 0, 0.19], [0, 5.16, 0], [0.19, 0, 4.51]], "born_charges_e": [{"site": "Cr", "mean": 3.08, "tensor": [[3.12, 0.45, -0.55], [-0.11, 2.97, 0.3], [0.03, 0.2, 3.15]]}, {"site": "Mn", "mean": 3.38, "tensor": [[3.39, 0.33, 0.56], [0.03, 3.78, -0.09], [0.37, -0.16, 2.97]]}, {"site": "Sc", "mean": 3.9, "tensor": [[4.11, 0.18, 0.12], [0.05, 4.24, -0.03], [0.09, -0.19, 3.35]]}, {"site": "O1", "mean": -2.3, "tensor": [[-2.39, 0.47, 0.08], [0.43, -2.63, -0.19], [-0.06, -0.21, -1.89]]}, {"site": "O2", "mean": -2.35, "tensor": [[-2.35, -0.57, -0.06], [-0.63, -2.8, -0.15], [0.02, -0.21, -1.91]]}, {"site": "O3", "mean": -2.48, "tensor": [[-2.63, 0.55, -0.15], [0.75, -2.19, -0.17], [-0.25, -0.19, -2.61]]}], "infrared_active_frequencies_cm-1": [129, 151, 174, 180, 212, 237, 238, 249, 250, 255, 268, 307, 320, 336, 346, 360, 376, 387, 403, 411, 421, 443, 473, 487, 496, 508, 528, 563, 573, 602, 606, 632, 636], "permittivity_that_each_adds": [0.07, 1.2, 0.01, 0.55, 0.33, 0.18, 0.0, 0.02, 2.0, 0.74, 1.07, 0.0, 0.42, 0.12, 0.28, 1.07, 0.13, 0.21, 0.25, 0.27, 0.21, 0.35, 0.54, 0.09, 0.29, 0.68, 0.53, 0.05, 0.17, 0.01, 0.06, 0.21, 0.19], "other_optical_frequencies_cm-1": [176, 177, 189, 193, 246, 294, 305, 321, 333, 360, 362, 385, 437, 443, 485, 500, 517, 518, 540, 571, 612, 613, 674, 684], "highest_polar_longitudinal_frequency_cm-1": 782}, "structure": {"cell": {"a": 4.953, "b": 5.276, "c": 9.461, "beta": 123.51}, "sites": [["Cr", "2a", 0, 0, 0], ["Mn", "2d", 0.5, 0, 0.5], ["Sc", "4e", 0.226, 0.068, 0.7566], ["O", "4e", 0.1123, 0.1982, 0.4147], ["O", "4e", 0.24, 0.7015, 0.4295], ["O", "4e", 0.382, 0.0728, 0.2322]], "relaxed_in": "r²SCAN+U (U = 1.7 eV on Mn and 1 eV on Cr)", "starting_structure": "a guess, made by putting other elements into a known structure and scaling its cell"}, "ground_state": {"method": "r²SCAN+U", "program": "dft", "energy_above_hull_meV_per_atom": 39, "magnetic_order": "antiferromagnetic"}, "notes_on_the_results": {"notes": ["Of the 12.3 that the ions add to the mean permittivity, 2.00 comes from the vibration at 250 cm⁻¹ (kinetic energy 42% Sc, 31% O, 15% Cr and 12% Mn), 1.20 from that at 151 cm⁻¹ (44% O, 33% Mn and 19% Cr) and 1.07 from that at 360 cm⁻¹ (65% O, 20% Mn and 13% Cr). The polar vibrations' mean frequency, weighted by what each adds and taken over inverse squares, is 266 cm⁻¹.", "The lowest optical vibration's kinetic energy is 40% Mn, 30% O, 17% Sc and 13% Cr, and the highest one's 100% O.", "The structure's symmetry forbids piezoelectricity.", "For comparison, the crystal was relaxed again and calculated wholly in PBEsol, with a U of 2.8 eV on Cr and 3.9 eV on Mn. Its volume there is 0.7% smaller. Its gap on the k-mesh is then 1.45 eV. That gives a mean electronic permittivity of 6.13 and a static one of 18.2, with the lowest vibration at 125 cm⁻¹. That relaxation, and any run in PBEsol with phonons or Berry phases, count in this record's times, but not in its values."]}, "run_times": {"this_property": ["r²SCAN+U finite-difference Γ-point phonons with their ground state (20 atoms, 72 k-points, spin-polarised): 21 min on 16 vCPUs (Intel Xeon).", "r²SCAN+U single point with Berry-phase polarisation, 31 runs (20 atoms, 144 k-points, spin-polarised): 18 to 91 s each on 16 vCPUs, summing to 22 min.", "HSE06 single point (20 atoms, 24 k-points, spin-polarised): 2.6 min on 16 vCPUs (AMD EPYC).", "HSE06 DFPT permittivity and Born charges with their ground state (20 atoms, 24 k-points, further k-points of its own for the field's response, spin-polarised): 6.8 min on 32 vCPUs (Intel Xeon).", "PBEsol+U single point, 4 runs (20 atoms, spin-polarised): from 10 s (24 k-points, light settings) to 14 s (48 k-points) on 4 vCPUs, summing to 48 s.", "PBEsol+U single point (20 atoms, 200 k-points, spin-polarised): 16 s on 16 vCPUs (AMD EPYC).", "PBEsol+U search for the lowest filling of the orbitals, 2 runs (20 atoms, 12 k-points, spin-polarised, light settings): 8 to 10 s each on 4 vCPUs.", "PBEsol+U relaxation (20 atoms, 48 k-points, spin-polarised, 6 steps): 25 s on 16 vCPUs (Intel Xeon).", "PBEsol+U single point with band energies, 3 runs (20 atoms, 200 k-points, spin-polarised): from 26 s (bands at 15 k-points) to 50 s (bands at 29 k-points) on 16 vCPUs, summing to 1.8 min.", "PBEsol+U DFPT Γ-point phonons, permittivity and Born charges with their ground state (20 atoms, 120 k-points, further k-points of its own for the field's response, spin-polarised): 3.1 min on 16 vCPUs (AMD EPYC).", "Together these used 17 vCPU-hours."]}}